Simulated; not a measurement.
{"formula": "Li2Ti2O5", "space_group": "C2/m", "property": "band gap", "method": {"name": "HSE06, without phonons or spin–orbit coupling, but for the values that name the coupling", "program": "dft"}, "caution": "The crystal's structure or ground state is in some doubt; see the notes after the results.", "values": {"band_gap_eV": 5.04, "gap_type": "direct", "valence_top_at": "Γ", "conduction_bottom_at": "Γ", "least_direct_gap_eV": 5.04, "band_gap_with_spin_orbit_eV": 5.04}, "structure": {"cell": {"a": 12.356, "b": 3.455, "c": 5.317, "beta": 92.32}, "sites": [["Li", "4i", 0.3287, 0, 0.4315], ["Ti", "4i", 0.1448, 0, 0.0775], ["O", "2a", 0, 0, 0], ["O", "4i", 0.1597, 0, 0.4052], ["O", "4i", 0.323, 0, 0.059]], "relaxed_in": "r²SCAN", "starting_structure": "a calculated one from the Alexandria database"}, "ground_state": {"method": "r²SCAN", "program": "dft", "energy_above_hull_meV_per_atom": 75, "band_gap_eV": 3.81, "magnetic_order": "none"}, "notes_on_the_results": {"notes": ["Spin–orbit coupling doesn't change the gap in r²SCAN on this structure, and so is taken not to change HSE06's.", "The remaining notes are on the crystal's structure and ground state.", "Learned potentials relaxed some other structures of this formula and put them higher, and DFT didn't calculate them, so one may still be lower."], "on_the_method": {"known_error": "In our tests on 35 oxides of early transition metals to which it gave over 4 eV, HSE06's gap was always wider than the measured one, mostly an edge of absorption, by 1.0 eV on average."}}, "run_times": {"this_property": ["HSE06 single point with band energies (9 atoms, 48 k-points, bands at 2 k-points): 12 s on 16 vCPUs (Intel Xeon).", "r²SCAN+SOC single point with band energies (9 atoms, 100 k-points, with a search for the band edges over many further k-points): 9 s on 16 vCPUs (Intel Xeon).", "Together these used 5.6 vCPU-minutes.", "Of these, the runs added for a study of the band edges with spin–orbit coupling (methods run: r²SCAN+SOC) used 2.4 vCPU-minutes.", "A calculation may also rest on runs that weren't added for it."]}}